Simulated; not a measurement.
{"formula": "Ga2AlAsTe3", "space_group": "Cm", "property": "Pockels effect", "method": {"name": "r²SCAN perturbation theory for χ⁽²⁾, the Raman tensors and the Born charges, and r²SCAN+rVV10 finite displacements for the vibrations at Γ, in a clamped cell at 0 K and at low optical frequency", "program": "The DFT code, with our own scripts for combining those by Veithen, Gonze and Ghosez's formula", "known_error": "The error of these figures isn't known, since our tests against measurement counted no such run."}, "notes": ["The values leave out spin–orbit coupling."], "caution": "Some of these results are doubtful; see the notes after them.", "values": {"largest_r_pm_per_V": null, "largest_n3r_pm_per_V": null, "largest_n3r_over_the_permittivity_along_the_field_pm_per_V": null}, "structure": {"cell": {"a": 13.682, "b": 4.105, "c": 7.17, "beta": 99.07}, "sites": [["Ga", "2a", 0, 0, 0], ["Ga", "2a", 0.2523, 0, 0.7583], ["Al", "2a", 0.4989, 0, 0.5317], ["As", "2a", 0.0681, 0, 0.7024], ["Te", "2a", 0.311, 0, 0.4396], ["Te", "2a", 0.5772, 0, 0.2088], ["Te", "2a", 0.8075, 0, 0.9878]], "relaxed_in": "r²SCAN+rVV10", "starting_structure": "a calculated one, made by putting other elements into a structure from the Materials Project or the Crystallography Open Database and relaxing it with the learned potential PET-OMat"}, "ground_state": {"method": "r²SCAN+rVV10", "program": "dft", "energy_above_hull_meV_per_atom": 23, "magnetic_order": "none"}, "notes_on_the_results": {"notes": ["This run failed a check, so its figures are only in these notes, as calculated, and aren't given as values. In r²SCAN+rVV10 the least direct gap is only 0.47 eV, under our limit of 0.7 eV, below which a response of third order depends strongly on the gap, and may not be converged.", "The electrons' response keeps r²SCAN's own gap, which is about 0.5 eV on its k-mesh, though a mesh can miss the band edges. The cell is clamped, as above its acoustic resonances, so the part that a piezoelectric strain adds is left out.", "r in pm/V, with its electrons' and its ions' parts in brackets, and x along a, y along b and z normal to both: r₂₃ = −11.4 (−10.6, −0.81), r₄₂ = −10.3 (−10.5, +0.14), r₂₁ = −4.97 (−3.83, −1.13), r₃₁ = −3.86 (−3.48, −0.38), r₆₂ = −3.48 (−3.87, +0.38), r₅₃ = −3.29 (−3.48, +0.19), and the other independent entries are smaller.", "The largest coefficient for any polarisation of the light and direction of the field is 14.5 pm/V, for light polarised at θ = 56° from z and φ = 75° from x, and a field at θ = 51° from z and φ = 68° from x. The clamped permittivity along that field is 12.6.", "Of that coefficient, taken as positive, the electrons give +13.9 pm/V and the ions +0.61. The ions' largest parts come from the vibrations at 37 cm⁻¹ (+0.56 pm/V, with its kinetic energy 84% on Te), 120 cm⁻¹ (+0.46 pm/V, with 85% on Te and 14% on Ga) and 172 cm⁻¹ (−0.35 pm/V, with 63% on Ga and 37% on Te).", "The electrons' refractive index n at low frequency is 3.116 for light polarised along b; 3.122 at θ = 33° from z and φ = 0° from x; 3.156 at θ = 57° from z and φ = 180° from x (x lies along a, and z is normal to a and b). A field E changes the refractive index n by −n³rE/2.", "The product n³r reaches 439 pm/V, for about the same light and field as r.", "The ratio of n³r to the clamped permittivity along the field reaches 35.2 pm/V, for about the same light and field as r.", "The remaining notes are on the crystal's structure and ground state.", "In r²SCAN+rVV10, a gap as narrow as this crystal's is often half the real one, or less."]}, "run_times": {"this_property": ["r²SCAN DFPT Raman tensors and χ⁽²⁾ with their ground state (7 atoms, 144 k-points, 1,014-point k-mesh for the density and further k-points of its own for the field's response): 26 min on 16 vCPUs (Intel Xeon).", "r²SCAN+rVV10 finite-difference Γ-point phonons with their ground state (7 atoms, 192 k-points): 3.7 min on 16 vCPUs (Intel Xeon).", "r²SCAN DFPT permittivity and Born charges with their ground state (7 atoms, 192 k-points, further k-points of its own for the field's response): 2.4 min on 16 vCPUs (AMD EPYC).", "Together these used 8.5 vCPU-hours."]}}